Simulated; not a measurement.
{"formula": "Nb3Ga", "space_group": "Pm-3n", "property": "core-level shift in X-ray photoemission", "of": {"line": "Nb 3d", "reference": "niobium, in space group 229"}, "method": {"name": "r²SCAN without spin–orbit coupling, with a core electron lifted to the Fermi level on one atom in a supercell of 32 atoms, and the valence electrons relaxed (ΔSCF). Our own script subtracts the reference crystal's result", "program": "VASP 6.6.1", "known_error": "In our tests on 43 lines of metals it missed the measured shifts by 0.3 eV on average, and Pd's and Pt's in intermetallics were about 0.6 too high."}, "notes": ["A positive shift is a higher binding energy than the reference's. The initial-state part is from the level's depth in the ground state, and the screening part is positive where the hole is screened less well than in the reference. Satellites, vibrations and surfaces are left out.", "The level's depth is from the crystal's own cell, and the screening part from two runs of the supercell with the same settings, with the hole and without. There the hole's atom is a species of its own, and the others may have softer PAW files.", "The reference was calculated at its measured structure."], "structure": {"cell": {"a": 5.164}, "sites": [["Nb", "6c", 0.25, 0, 0.5], ["Ga", "2a", 0, 0, 0]], "relaxed_in": "r²SCAN", "starting_structure": "a measured one from the Crystallography Open Database"}, "values": {"binding_energy_from_the_fermi_level_eV": 202.54, "binding_energy_shift_eV": 0.24, "initial_state_part_eV": 0.3, "screening_part_eV": -0.06, "counted_from": "the Fermi level", "reference_counted_from": "the Fermi level"}, "ground_state": {"method": "r²SCAN", "program": "our DFT code", "energy_above_hull_meV_per_atom": 45, "magnetic_order": "none"}, "run_times": {"this_property": ["VASP, r²SCAN ground state with its core levels, 2 runs: 19 s (1 atom, 23×23×23 k-mesh) and 44 s (8 atoms, 686 k-points) on 16 vCPUs.", "VASP, r²SCAN ΔSCF core-level binding energy from a ground state and a core-hole run, 2 runs (4×4×4 k-mesh): 7.2 min (27 atoms) and 8.3 min (32 atoms) on 16 vCPUs.", "Together these used 4.4 vCPU-hours.", "Its runs, timed or not, include those on its reference."]}}